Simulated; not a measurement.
{"material": "amorphous SiO₂/largely crystalline HfO₂ with an oxide layer of 75% Sc and 25% Zr", "family": "dipole layers between amorphous silica and largely crystalline hafnia", "design": {"dopant": "Sc", "codopant": "Zr", "share": 25}, "added_cations_1e14_per_cm2": {"Sc": 5.44, "Zr": 1.81}, "method": "Learned potentials made this structure. NEP89 quenched the two films, and PET-MAD relaxed them, and then, with every mass set to 25 u, melted the middle of the stack at 5000 K, held it at 3200 K for 4.5 ps, cooled it to 1400 K in 9 ps and then to 100 K, and relaxed it. r²SCAN at 500 eV (PAW, Γ point, dipole correction) then relaxed it for up to 12 steps, towards 0.12 eV/Å. Atoms tagged 0 stayed where the potentials put them, and those tagged 2 moved as one body. The undoped stacks' and crystalline oxides' values were calculated beforehand in the DFT code, with the same PAW files. A threshold shift is the vacuum step of a blank, which is the same stack with a layer of HfO₂, less this stack's.", "check_against_measurements": "This method missed its check: for six elements, differences between mean shifts were 0.32 V off, where 0.25 was allowed and predicting no change gives 0.44. That supports a large change's direction, and not its size. The other quantities are unchecked. Measured with Sc alone, in other stacks: −0.05 V for a whole film of its oxide, with fixed charge taken out (Adachi et al., ECS Transactions 11(4), 157, 2007). No measured shift was compared for Zr.", "limits": "There is no silicon channel, gate metal or fixed charge, and the layer was put at the interface by hand. The potentials have no explicit long-range electrostatics. PET-MAD's energies favour large dipoles more than r²SCAN's do, so it probably exaggerates differences between layers. The slab's free faces can set its gap. The melt's height is fixed by an assumed volume for each oxide, which the added thickness mostly repeats.", "note": "This is one small glass. Its step scatters from glass to glass by 0.6 to 1.2 V, depending on the layer, so only the mean of many is a prediction. A state's shares are as the DFT code divides it among the atoms, and another division would give other shares.", "zero_of_the_shifts": "The blank only adds HfO₂ to HfO₂, which should shift nothing, yet its vacuum step lies 0.26 ± 0.05 V from that of the stack with no layer, for an unknown cause. So the zero of these shifts is unsure by about that much, and those from the blank were mostly more negative than the measured ones. This layer's mean shift is negative from the blank and positive from the stack with no layer, so the calculation doesn't show which way it moves a threshold.", "threshold_shift_of_all_cells_V": {"mean": -0.124, "standard_error": 0.065, "cells": 127, "mean_from_the_stack_with_no_layer": 0.14}, "r2SCAN": {"vacuum_step_hafnia_less_silica_eV": -1.717, "slab_gap_eV": 4.249, "highest_filled_state_shares": {"O": 0.91, "Si": 0.01, "Hf": 0.0, "Sc": 0.07, "Zr": 0.0}, "lowest_empty_state_shares": {"O": 0.39, "Si": 0.0, "Hf": 0.6, "Sc": 0.0, "Zr": 0.0}, "threshold_shift_V": -0.669, "largest_force_left_eV_per_angstrom": 0.119, "dopants": {"Sc": {"effective_coordination_number": 4.68, "oxygen_bond_angstrom": 2.056, "share_of_its_oxygens_on_Si": 0.42, "share_of_its_oxygens_on_Hf": 0.5}, "Zr": {"effective_coordination_number": 5.47, "oxygen_bond_angstrom": 2.121, "share_of_its_oxygens_on_Si": 0.5, "share_of_its_oxygens_on_Hf": 0.4}}, "Si_O_Si_bridges": 42, "oxygens_on_one_Si": 12, "O_O_bonds": 0}, "structure_from_the_learned_potentials": {"cell_angstrom": [10.5, 10.5, 29.0], "elements": "O Si Si Si O O O Si O O O Si Si O Si O Si Si Si O Si O O Si O O O Si Si O O O O O Si O O Si O O Si O O O O Si O O Si O O O O Si O Si O O O Si Si O O Si O O O O O O O O Hf O O Hf O O O O Hf O O Hf Hf O Hf O O O Hf O Hf O O O O O Hf O Hf O O O Hf O O Hf O O Hf Hf O O Hf O O O O Hf Hf O O O O Hf O Hf O O Hf O O O Hf O O O Hf O Hf O O Hf O O O Sc O O Sc Sc Zr Sc O O O Zr Sc O Sc O O O O", "tags": "111000111110010001101110010110011100010110000011001010110000011100100001212122111212211222111112212121112212111121222211221111222212112222221121111111111111111111111", "positions_angstrom": [[4.001, 2.465, 12.161], [4.042, 3.955, 11.512], [6.317, 7.473, 9.238], [1.159, 3.825, 6.032], [6.919, 7.622, 6.048], [6.469, 1.469, 6.269], [10.189, 4.002, 9.898], [9.588, 2.706, 10.715], [8.336, 8.493, 12.728], [7.953, 2.527, 10.442], [2.033, 8.977, 12.989], [8.874, 3.632, 6.357], [10.361, 4.846, 8.533], [3.9, 0.375, 13.991], [3.841, 4.795, 5.836], [1.033, 4.197, 7.619], [7.846, 0.888, 6.946], [7.343, 1.06, 10.045], [4.703, 10.087, 9.964], [4.77, 3.497, 5.437], [6.25, 5.944, 11.911], [10.109, 1.257, 10.102], [1.322, 9.94, 10.686], [8.081, 8.376, 6.931], [1.217, 0.791, 8.269], [6.626, 6.414, 10.401], [1.856, 8.238, 7.449], [1.146, 10.103, 12.276], [0.455, 0.023, 9.452], [8.982, 2.022, 6.651], [10.392, 9.069, 8.901], [2.881, 4.967, 12.003], [5.463, 8.656, 9.977], [5.417, 7.079, 12.769], [2.26, 1.358, 7.166], [3.602, 4.779, 7.435], [3.718, 9.927, 8.659], [6.83, 10.145, 15.003], [2.317, 4.683, 5.243], [7.596, 5.729, 12.77], [3.522, 0.99, 12.545], [7.567, 8.204, 8.491], [1.594, 2.268, 6.017], [10.159, 4.002, 5.406], [4.715, 6.122, 5.514], [6.066, 3.047, 6.32], [2.917, 6.602, 14.185], [3.985, 10.33, 11.447], [0.318, 7.854, 7.925], [0.245, 6.421, 8.698], [10.126, 10.396, 12.764], [8.157, 9.908, 6.39], [7.736, 0.35, 13.823], [4.162, 3.597, 8.377], [9.936, 3.44, 18.075], [2.143, 5.361, 13.409], [7.372, 3.883, 5.796], [3.384, 2.216, 7.978], [7.768, 0.681, 8.532], [3.17, 9.232, 7.283], [5.41, 7.195, 6.524], [3.938, 3.885, 9.915], [5.478, 4.536, 11.895], [8.512, 10.07, 12.607], [5.585, 6.609, 8.039], [2.811, 0.039, 6.39], [5.713, 0.869, 9.941], [9.612, 7.793, 6.804], [8.996, 4.578, 7.68], [4.389, 8.449, 6.592], [5.712, 3.369, 7.892], [2.316, 3.944, 14.263], [4.217, 10.498, 23.328], [2.034, 3.36, 18.127], [5.689, 10.499, 21.943], [3.287, 10.484, 19.602], [2.924, 8.756, 23.7], [8.21, 6.997, 21.749], [4.392, 8.812, 19.98], [4.382, 5.085, 19.567], [0.532, 1.73, 18.469], [8.213, 3.498, 21.75], [7.123, 8.667, 20.122], [4.217, 3.499, 23.331], [6.801, 5.251, 22.234], [9.607, 8.722, 19.778], [0.578, 5.12, 18.407], [5.684, 7.0, 21.941], [0.118, 1.748, 23.751], [0.118, 8.75, 23.753], [5.911, 1.538, 17.961], [1.895, 1.782, 15.71], [8.334, 3.456, 19.586], [7.156, 10.439, 18.19], [1.849, 5.268, 20.013], [2.964, 10.5, 21.742], [5.365, 8.747, 23.756], [4.814, 7.123, 18.162], [9.469, 3.498, 23.331], [4.518, 4.789, 16.726], [1.551, 5.253, 22.229], [2.009, 0.07, 17.959], [7.754, 8.955, 15.676], [4.553, 10.316, 17.92], [1.554, 1.751, 22.228], [0.433, 7.002, 21.938], [9.616, 1.768, 19.911], [6.804, 1.749, 22.236], [4.224, 2.19, 16.803], [7.087, 1.739, 20.04], [3.368, 7.072, 19.611], [8.504, 6.918, 19.668], [5.689, 3.5, 21.944], [7.038, 5.268, 20.007], [1.553, 8.751, 22.226], [0.438, 0.0, 21.937], [0.116, 5.25, 23.754], [5.362, 5.25, 23.757], [1.528, 5.308, 16.553], [3.259, 3.44, 19.744], [9.467, 6.999, 23.33], [8.215, 10.493, 21.75], [8.611, 6.37, 15.051], [1.85, 8.865, 20.073], [9.555, 5.149, 19.88], [8.49, 10.499, 19.66], [2.962, 3.501, 21.747], [9.472, 10.497, 23.33], [8.176, 5.251, 23.704], [8.178, 1.751, 23.705], [0.613, 8.834, 18.383], [2.922, 5.255, 23.7], [1.84, 1.706, 20.088], [4.424, 1.835, 19.501], [6.803, 8.749, 22.234], [2.958, 7.008, 21.744], [0.437, 3.501, 21.938], [2.926, 1.752, 23.699], [4.214, 7.001, 23.329], [5.366, 1.749, 23.756], [2.903, 3.738, 16.238], [0.381, 8.383, 16.332], [8.176, 8.748, 23.707], [5.841, 5.369, 18.14], [7.892, 0.03, 11.174], [9.956, 0.063, 18.09], [1.866, 1.079, 12.603], [7.26, 7.495, 13.926], [9.984, 2.966, 12.254], [0.598, 5.704, 13.263], [5.896, 8.771, 18.532], [1.991, 7.26, 16.038], [3.882, 8.479, 13.709], [9.33, 4.959, 13.704], [5.792, 9.08, 14.263], [3.318, 8.83, 15.604], [7.379, 6.948, 17.921], [3.416, 0.454, 16.117], [0.66, 2.507, 13.994], [10.02, 6.884, 18.156], [8.954, 7.588, 16.461], [6.078, 0.702, 15.941], [6.842, 3.439, 18.052], [9.868, 3.502, 14.855], [2.132, 7.358, 18.076]]}, "structure_after_r2SCAN": {"cell_angstrom": [10.5, 10.5, 29.0], "elements": "O Si Si Si O O O Si O O O Si Si O Si O Si Si Si O Si O O Si O O O Si Si O O O O O Si O O Si O O Si O O O O Si O O Si O O O O Si O Si O O O Si Si O O Si O O O O O O O O Hf O O Hf O O O O Hf O O Hf Hf O Hf O O O Hf O Hf O O O O O Hf O Hf O O O Hf O O Hf O O Hf Hf O O Hf O O O O Hf Hf O O O O Hf O Hf O O Hf O O O Hf O O O Hf O Hf O O Hf O O O Sc O O Sc Sc Zr Sc O O O Zr Sc O Sc O O O O", "tags": "111000111110010001101110010110011100010110000011001010110000011100100001212122111212211222111112212121112212111121222211221111222212112222221121111111111111111111111", "positions_angstrom": [[4.051, 2.329, 12.121], [4.102, 3.822, 11.49], [6.342, 7.431, 9.23], [1.159, 3.825, 6.032], [6.919, 7.622, 6.048], [6.469, 1.469, 6.269], [10.189, 3.983, 9.893], [9.606, 2.676, 10.706], [8.372, 8.35, 12.604], [7.973, 2.482, 10.458], [2.1, 8.814, 12.916], [8.874, 3.632, 6.357], [10.361, 4.846, 8.533], [3.969, 0.238, 13.959], [3.841, 4.795, 5.836], [1.033, 4.197, 7.619], [7.846, 0.888, 6.946], [7.364, 1.016, 10.054], [4.724, 10.023, 9.949], [4.77, 3.497, 5.437], [6.324, 5.78, 11.825], [10.153, 1.23, 10.133], [1.391, 9.886, 10.634], [8.081, 8.376, 6.931], [1.217, 0.791, 8.269], [6.675, 6.324, 10.339], [1.856, 8.238, 7.449], [1.218, 9.96, 12.227], [0.48, 0.006, 9.45], [8.982, 2.022, 6.651], [10.392, 9.069, 8.901], [2.948, 4.835, 11.97], [5.463, 8.585, 9.971], [5.48, 6.888, 12.701], [2.26, 1.358, 7.166], [3.602, 4.779, 7.435], [3.718, 9.927, 8.659], [6.909, 9.947, 14.915], [2.317, 4.683, 5.243], [7.686, 5.567, 12.649], [3.573, 0.862, 12.531], [7.567, 8.204, 8.491], [1.594, 2.268, 6.017], [10.159, 4.002, 5.406], [4.715, 6.122, 5.514], [6.066, 3.047, 6.32], [3.019, 6.407, 14.116], [4.016, 10.206, 11.436], [0.318, 7.854, 7.925], [0.245, 6.421, 8.698], [10.197, 10.237, 12.716], [8.157, 9.908, 6.39], [7.856, 0.188, 13.796], [4.162, 3.597, 8.377], [10.011, 3.169, 17.93], [2.206, 5.179, 13.37], [7.372, 3.883, 5.796], [3.384, 2.216, 7.978], [7.768, 0.681, 8.532], [3.17, 9.232, 7.283], [5.41, 7.195, 6.524], [3.932, 3.833, 9.908], [5.564, 4.365, 11.819], [8.581, 9.923, 12.54], [5.585, 6.609, 8.039], [2.811, 0.039, 6.39], [5.737, 0.801, 9.969], [9.612, 7.793, 6.804], [8.996, 4.578, 7.68], [4.389, 8.449, 6.592], [5.712, 3.369, 7.892], [2.383, 3.736, 14.182], [4.319, 10.22, 23.181], [2.109, 3.114, 18.006], [5.791, 10.222, 21.796], [3.379, 10.198, 19.472], [3.026, 8.478, 23.554], [8.311, 6.72, 21.602], [4.483, 8.53, 19.843], [4.479, 4.777, 19.389], [0.625, 1.462, 18.316], [8.314, 3.221, 21.603], [7.217, 8.383, 19.975], [4.319, 3.221, 23.184], [6.903, 4.974, 22.088], [9.695, 8.446, 19.636], [0.658, 4.834, 18.274], [5.786, 6.722, 21.794], [0.22, 1.471, 23.604], [0.219, 8.472, 23.607], [6.001, 1.282, 17.848], [1.913, 1.562, 15.656], [8.436, 3.184, 19.439], [7.238, 10.172, 18.071], [1.948, 5.01, 19.867], [3.065, 10.222, 21.596], [5.467, 8.47, 23.61], [4.917, 6.842, 18.037], [9.571, 3.221, 23.185], [4.646, 4.546, 16.544], [1.652, 4.976, 22.082], [2.094, -0.187, 17.826], [7.787, 8.719, 15.578], [4.636, 10.045, 17.791], [1.656, 1.473, 22.081], [0.535, 6.724, 21.792], [9.711, 1.504, 19.764], [6.906, 1.471, 22.09], [4.275, 1.945, 16.746], [7.183, 1.471, 19.898], [3.467, 6.786, 19.463], [8.595, 6.643, 19.523], [5.791, 3.222, 21.797], [7.133, 5.001, 19.865], [1.655, 8.474, 22.08], [0.54, -0.277, 21.791], [0.217, 4.973, 23.607], [5.464, 4.972, 23.61], [1.66, 5.088, 16.462], [3.355, 3.15, 19.605], [9.569, 6.722, 23.184], [8.317, 10.215, 21.604], [8.647, 6.16, 14.939], [1.934, 8.606, 19.945], [9.653, 4.872, 19.751], [8.586, 10.23, 19.514], [3.063, 3.224, 21.6], [9.574, 10.219, 23.183], [8.277, 4.974, 23.558], [8.28, 1.474, 23.559], [0.699, 8.569, 18.257], [3.023, 4.977, 23.553], [1.926, 1.432, 19.943], [4.515, 1.545, 19.4], [6.904, 8.472, 22.087], [3.059, 6.731, 21.598], [0.538, 3.224, 21.792], [3.027, 1.474, 23.553], [4.316, 6.723, 23.182], [5.467, 1.471, 23.61], [3.003, 3.517, 16.136], [0.458, 8.145, 16.211], [8.277, 8.471, 23.56], [5.949, 5.099, 17.98], [7.95, -0.03, 11.145], [10.044, -0.201, 17.959], [1.92, 0.936, 12.598], [7.331, 7.315, 13.826], [10.003, 2.918, 12.25], [0.665, 5.537, 13.273], [5.978, 8.502, 18.389], [2.082, 7.049, 15.916], [3.967, 8.3, 13.602], [9.387, 4.737, 13.612], [5.873, 8.936, 14.108], [3.415, 8.622, 15.494], [7.48, 6.667, 17.77], [3.455, 0.222, 16.054], [0.708, 2.315, 13.986], [10.123, 6.61, 18.025], [9.026, 7.352, 16.344], [6.17, 0.499, 15.86], [6.939, 3.172, 17.914], [9.948, 3.342, 14.843], [2.26, 7.161, 17.938]]}, "run_times": ["melt and quench of 2 cells with the learned potential PET-MAD, 64 runs (165 atoms): 1,986 to 4,777 s each on 4 vCPUs (AMD EPYC, Intel Xeon).", "r²SCAN relaxation, 128 runs (165 atoms): 116 to 967 s each on 16 vCPUs (AMD EPYC, Intel Xeon).", "HSE06 single point, 4 runs (165 atoms): 430 to 681 s each on 16 vCPUs (AMD EPYC)."]}